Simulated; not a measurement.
{"series": "Loss of OtBu from Bi(OtBu)Z2 as a radical, in the gas", "what_changes": "the ligand Z, which stays", "about": "These values are gathered from the members' own records, and the series may have further members that aren't given here. A pair of members is compared in the methods that have both. The methods disagree on it if two put it in opposite orders, each by more than any stated margin, and it's otherwise too close to tell if one is within that margin. Signs are counted likewise. A percentage is null where the mean size is within the margin. Agreement between methods doesn't show that they're right.", "quantities": [{"quantity": "the reaction's enthalpy at 298 K, in kJ/mol", "methods_and_checks": ["Single points, in Gaussian bases, on PBE0-D3(BJ) structures, with shared vibrational and spin–orbit terms. CCSD(T) is in a triple-zeta basis, with MP2's correction to quadruple zeta. A member may never have been made. The check that follows covers only the members that are marked as within it. On 36 measured main-group bond enthalpies (nearly all to H, halogens or alkyls, and none of them to Ga or In), ωB97M-V is off by a mean of 10 kJ/mol (3.1%), and passes the marks that were set beforehand."], "members": [{"member": "BiH2(OtBu) (Z = H)", "ωB97M-V": 225.8, "PBE0-D3(BJ)": 218.4, "r²SCAN-D4": 214.0, "ωB97M(2)": 236.8, "CCSD(T)": 236.8}, {"member": "BiMe2(OtBu) (Z = Me)", "ωB97M-V": 254.4, "PBE0-D3(BJ)": 244.9, "r²SCAN-D4": 243.2, "ωB97M(2)": 266.4, "CCSD(T)": 266.1}, {"member": "BiCl2(OtBu) (Z = Cl)", "ωB97M-V": 249.9, "PBE0-D3(BJ)": 242.6, "r²SCAN-D4": 241.8, "ωB97M(2)": 264.9, "CCSD(T)": 264.3}, {"member": "Bi(OtBu)3 (Z = OtBu, tert-butoxo)", "ωB97M-V": 273.0, "PBE0-D3(BJ)": 260.9, "r²SCAN-D4": 260.0, "ωB97M(2)": 283.8}], "agreement": {"margin": 4.0, "all methods": {"on_each_member's_sign": {"agree": 4, "disagree": 0}, "on_each_pair's_order": {"agree": 5, "disagree": 0, "too_close_to_tell": 1}}, "PBE0-D3(BJ) against ωB97M-V": {"on_each_member's_sign": {"agree": 4, "disagree": 0}, "on_each_pair's_order": {"agree": 5, "disagree": 0, "too_close_to_tell": 1}, "mean_difference": -9.08, "mean_absolute_difference_as_percent_of_the_mean_size": 3.6, "mean_absolute_difference_in_changes_between_members_as_percent_of_their_mean_size": 11.3}, "r²SCAN-D4 against ωB97M-V": {"on_each_member's_sign": {"agree": 4, "disagree": 0}, "on_each_pair's_order": {"agree": 5, "disagree": 0, "too_close_to_tell": 1}, "mean_difference": -11.0, "mean_absolute_difference_as_percent_of_the_mean_size": 4.4, "mean_absolute_difference_in_changes_between_members_as_percent_of_their_mean_size": 10.5}, "ωB97M(2) against ωB97M-V": {"on_each_member's_sign": {"agree": 4, "disagree": 0}, "on_each_pair's_order": {"agree": 5, "disagree": 0, "too_close_to_tell": 1}, "mean_difference": 12.2, "mean_absolute_difference_as_percent_of_the_mean_size": 4.9, "mean_absolute_difference_in_changes_between_members_as_percent_of_their_mean_size": 9.3}, "CCSD(T) against ωB97M-V": {"on_each_member's_sign": {"agree": 3, "disagree": 0}, "on_each_pair's_order": {"agree": 2, "disagree": 0, "too_close_to_tell": 1}, "mean_difference": 12.4, "mean_absolute_difference_as_percent_of_the_mean_size": 5.1, "mean_absolute_difference_in_changes_between_members_as_percent_of_their_mean_size": 11.9}}}, {"quantity": "the length of the bond that breaks, in Å", "methods_and_checks": ["Relaxed in PBE0-D3(BJ), in the DFT code. On 33 measured gas-phase bond lengths, PBE0-D3(BJ) is off by a mean of 0.009 Å (0.5%), and passes the marks that were set beforehand."], "members": [{"member": "BiH2(OtBu) (Z = H)", "PBE0-D3(BJ)": 2.066}, {"member": "BiMe2(OtBu) (Z = Me)", "PBE0-D3(BJ)": 2.089}, {"member": "BiCl2(OtBu) (Z = Cl)", "PBE0-D3(BJ)": 2.02}, {"member": "Bi(OtBu)3 (Z = OtBu, tert-butoxo)", "PBE0-D3(BJ)": 2.075}]}]}